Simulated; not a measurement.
{"formula": "Ba2SrV2O8", "space_group": "R-3m", "property": "refractive index and optical absorption", "method": {"name": "r²SCAN by independent particles, moved to HSE06's gap, without excitons, local fields, phonons or spin–orbit coupling", "program": "dft", "known_error": "In our tests on 54 crystals with direct gaps over 1.2 eV, it missed the refractive index measured below the gap by 3% on average, while Abbe numbers were about a quarter too high, and absorption near the edge was often only half the measured."}, "notes": ["The onsets share the error of HSE06's gap. In our tests on 35 oxides of early transition metals to which it gave over 4 eV, HSE06's gap was always wider than the measured one, mostly an edge of absorption, by 1.0 eV on average.", "Coordinates of k are in the reciprocal axes of the conventional cell.", "The remaining notes are on the crystal's structure and ground state.", "In our tests on thirteen oxides of pentavalent V, the gap in r²SCAN was from 13% narrower than the measured one to 30% wider, and more often wider."], "caution": "The crystal's structure or ground state is in some doubt; see the notes after the results.", "values": {"refractive_index_at_long_wavelengths": 1.95, "electronic_permittivity": 3.81, "refractive_index_at_589_nm": 1.99, "refractive_index_at_589_nm_by_polarisation": {"across c": 1.98, "along c": 2.01}, "birefringence_at_long_wavelengths": 0.03, "birefringence_at_589_nm": 0.032, "abbe_number": 33, "onset_of_direct_absorption_at_1_per_μm_eV": 5.56, "onset_above_band_gap_eV": 0.18, "onset_of_direct_absorption_at_10_per_μm_eV": 5.69, "direct_absorption_at_589_nm_per_μm": 0, "efficiency_of_an_ideal_solar_cell_0.5_μm_thick_by_direct_absorption_percent": 0.0}, "structure": {"cell": {"a": 5.742, "c": 21.05}, "sites": [["Ba", "6c", 0, 0, 0.2033], ["Sr", "3a", 0, 0, 0], ["V", "6c", 0, 0, 0.4037], ["O", "6c", 0, 0, 0.3237], ["O", "18h", 0.163, 0.837, 0.5694]], "relaxed_in": "r²SCAN", "starting_structure": "a calculated one from the Open Quantum Materials Database"}, "ground_state": {"method": "r²SCAN", "program": "dft", "energy_above_hull_meV_per_atom": 16, "magnetic_order": "none"}, "notes_on_the_results": {"notes": ["Every transition is moved up by 1.21 eV, which makes the least direct gap 5.56 eV, as in HSE06. The band gap in HSE06 is 5.38 eV, and without phonons nothing is absorbed between the two.", "The transition across r²SCAN's least direct gap, at a point near k = (0.35, 0, 1.01), is weak: its Kane energy 2|p|²/m is 0.19 eV, as a mean over polarisations (0.28 across c and 0.00 along c). The first transition at that point whose mean Kane energy is 1 eV or more lies 2.00 eV higher.", "The polarisations' onsets lie close together: their spread, from where one reaches 1 per μm to where all do, is 0.07 eV.", "Up to 13 eV, the mean ε₂, smoothed by 0.1 eV, has peaks of 6.5 at 6.0 eV, 5.1 at 7.6 eV and 6.0 at 9.1 eV.", "The remaining notes are on the crystal's structure and ground state.", "Another structure of this formula, one from the Materials Project in space group R3m, lies 7 meV per atom below the crystal."]}, "run_times": {"this_property": ["HSE06 single point with band energies (13 atoms, 36 k-points, bands at 3 k-points): 14 s on 16 vCPUs (AMD EPYC).", "r²SCAN single point with independent-particle optics (13 atoms, 108 k-points, 119 bands, k·p interpolation between the k-points): 38 s on 4 vCPUs (AMD EPYC).", "r²SCAN single point with independent-particle optics (13 atoms, 108 k-points, 1 k-point for the optics, 49 empty bands): 12 s on 4 vCPUs (AMD EPYC).", "Together these used 7.1 vCPU-minutes."]}}